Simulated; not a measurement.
{"formula": "C2H6TeSBr4", "space_group": "P-1", "property": "electric field gradients and quadrupole couplings", "method": {"name": "r²SCAN+rVV10", "program": "dft", "known_error": "In our tests on 74 crystals, 83 quadrupole couplings of various elements lay typically 10% from the measured ones, and within 25% four times in five, though small ones can be far off."}, "notes": ["The gradients are for atoms at rest. Vzz is the tensor's principal value of largest size. A coupling is the size of eQVzz/h, for the isotope's tabulated quadrupole moment Q (Stone, IAEA, INDC(NDS)-0833, 2021). A site's number counts its element's sites in the structure's order.", "Spin–orbit coupling is left out, which can move the gradients at and beside Te. In our tests it moved some heavy elements' by next to nothing, and Bi's in Bi₂Se₃ by over half.", "Our tests had no ²H. Where water or a CH₃, NH₃ or NH₄ group turns, a measured coupling is an average, and can be far smaller.", "The remaining notes are on the crystal's structure and ground state.", "In a crystal of molecules, the gap in r²SCAN+rVV10 was typically 35 to 45% narrower than by G₀W₀ in our tests.", "With spin–orbit coupling a gap in r²SCAN+rVV10 is usually too narrow, so it needn't be nearer the real one than the gap without."], "caution": "Some of these results are doubtful; see the notes after them.", "values": {"sites": {"C1": {"Vzz_1e21_V_per_m2": 3.1, "asymmetry": 0.09}, "C2": {"Vzz_1e21_V_per_m2": 3.11, "asymmetry": 0.08}, "H1": {"Vzz_1e21_V_per_m2": 2.77, "asymmetry": 0.04, "isotope": "2H", "quadrupole_coupling_size_MHz": 0.191, "highest_NQR_line_MHz": 0.146}, "H2": {"Vzz_1e21_V_per_m2": 2.76, "asymmetry": 0.05, "isotope": "2H", "quadrupole_coupling_size_MHz": 0.191, "highest_NQR_line_MHz": 0.145}, "H3": {"Vzz_1e21_V_per_m2": 2.76, "asymmetry": 0.03, "isotope": "2H", "quadrupole_coupling_size_MHz": 0.191, "highest_NQR_line_MHz": 0.145}, "H4": {"Vzz_1e21_V_per_m2": 2.75, "asymmetry": 0.04, "isotope": "2H", "quadrupole_coupling_size_MHz": 0.19, "highest_NQR_line_MHz": 0.145}, "H5": {"Vzz_1e21_V_per_m2": 2.73, "asymmetry": 0.05, "isotope": "2H", "quadrupole_coupling_size_MHz": 0.189, "highest_NQR_line_MHz": 0.144}, "H6": {"Vzz_1e21_V_per_m2": 2.77, "asymmetry": 0.04, "isotope": "2H", "quadrupole_coupling_size_MHz": 0.191, "highest_NQR_line_MHz": 0.145}, "Te": {"Vzz_1e21_V_per_m2": 8.32, "asymmetry": 0.83}, "S": {"Vzz_1e21_V_per_m2": -15.9, "asymmetry": 0.84, "isotope": "33S", "quadrupole_coupling_size_MHz": 26.8, "highest_NQR_line_MHz": 14.9}, "Br1": {"Vzz_1e21_V_per_m2": 57.0, "asymmetry": 0.04, "Vzz_axis": "towards a neighbouring Te", "isotope": "79Br", "quadrupole_coupling_size_MHz": 426, "highest_NQR_line_MHz": 213}, "Br2": {"Vzz_1e21_V_per_m2": -21.5, "asymmetry": 0.15, "Vzz_axis": "at 89° to its shortest bond (to Te)", "isotope": "79Br", "quadrupole_coupling_size_MHz": 160, "highest_NQR_line_MHz": 80.5}, "Br3": {"Vzz_1e21_V_per_m2": 53.9, "asymmetry": 0.02, "Vzz_axis": "towards a neighbouring Te", "isotope": "79Br", "quadrupole_coupling_size_MHz": 402, "highest_NQR_line_MHz": 201}, "Br4": {"Vzz_1e21_V_per_m2": 47.9, "asymmetry": 0.04, "Vzz_axis": "towards a neighbouring Te", "isotope": "79Br", "quadrupole_coupling_size_MHz": 358, "highest_NQR_line_MHz": 179}}}, "structure": {"cell": {"a": 7.488, "b": 8.598, "c": 8.973, "alpha": 74.31, "beta": 85.74, "gamma": 67.28}, "sites": [["C", "2i", 0.0495, 0.3213, 0.3943], ["C", "2i", 0.2023, 0.3601, 0.7778], ["H", "2i", 0.0598, 0.6512, 0.5189], ["H", "2i", 0.118, 0.1811, 0.407], ["H", "2i", 0.1031, 0.3023, 0.7569], ["H", "2i", 0.1601, 0.3722, 0.403], ["H", "2i", 0.2828, 0.2836, 0.8867], ["H", "2i", 0.3018, 0.3652, 0.6832], ["Te", "2i", 0.3391, 0.7208, 0.8093], ["S", "2i", 0.0608, 0.5762, 0.7971], ["Br", "2i", 0.0247, 0.9899, 0.7883], ["Br", "2i", 0.3236, 0.6169, 0.1502], ["Br", "2i", 0.3787, 0.7608, 0.5162], ["Br", "2i", 0.4522, 0.0982, 0.1779]], "relaxed_in": "r²SCAN+rVV10", "starting_structure": "a measured one from the Crystallography Open Database"}, "ground_state": {"method": "r²SCAN+rVV10", "program": "dft", "energy_above_hull_meV_per_atom": 2, "magnetic_order": "none"}, "notes_on_the_results": {"notes": ["By Löwdin's projections, Br1's p orbital along the axis of Vzz holds 1.41 electrons, and the two across it 1.94 each on average; Br3's p orbital along the axis of Vzz holds 1.43 electrons, and the two across it 1.94 each on average; Br4's p orbital along the axis of Vzz holds 1.48 electrons, and the two across it 1.94 each on average. These counts move charge from anions to cations, so they compare only between sites with like neighbours, and to about 0.03 electron. In our tests such counts followed large changes of a gradient, but not always those of about 10%.", "Where the asymmetry is near 1, Vzz's sign and axis say little."]}, "run_times": {"this_property": ["r²SCAN+rVV10 single point with electric field gradients (28 atoms, 90 k-points): 13 s on 16 vCPUs (AMD EPYC).", "r²SCAN+rVV10 single point (28 atoms, 90 k-points): 28 s on 16 vCPUs (AMD EPYC).", "Together these used 11 vCPU-minutes."]}}